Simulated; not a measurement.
{"formula": "BiMnCl6", "space_group": "C2", "property": "orbital make-up of the electronic states", "method": {"name": "r²SCAN+U+rVV10 (U = 1.7 eV on Mn), with Löwdin's projections of the states", "program": "our DFT code", "known_error": "In our tests on eleven compounds of Cr to Ni, VASP's U, which acts on other orbitals than our DFT code's, gave the d states 1 to 9 points more of the valence edge, in one made the lowest empty state another band's, and moved the d states' centre up by up to 0.4 eV and the anion's p down by up to 0.6 in the five where those were compared, while another choice of orbitals often changes a share by 10 to 60% of itself."}, "notes": ["Our DFT code projects the states on free atoms' orbitals, made orthogonal by Löwdin's method, and our own script averages over energy, so counts and shares are approximate.", "A shell's centre is the mean energy of the middle 80% of its filled states, over all its element's atoms, and its marks are the means around their 10% and 90% points. Its count includes its share of the bonds, so a formally empty shell has one too.", "Energies are from the valence-band top, and states are counted down to −12 eV, or −17 for Bi 6s, Bi 6p and Cl 3p. A shell may have gaps between its marks, so its centre is a mean and needn't be a level. Weight in a distant band can pull a mark far out, and the centre too.", "The U lowers the filled states of the shell that it acts on and raises the empty ones, so these figures depend on its size.", "The shares of the highest filled and the lowest empty state are means over any states that are degenerate with them. Those within 0.3 eV can differ, since a flatter band nearby can outweigh that state.", "The rest of the states lies in shells that aren't named, such as most elements' outer s, or in no orbital, as between the atoms. Most metals' empty p shells aren't projected on, so their neighbours' counts and shares take in part of that weight.", "These states are calculated without spin–orbit coupling, which would split Bi 6p.", "The remaining notes are on the crystal's structure and ground state.", "In our tests on five chlorides and bromides, the gap in r²SCAN with a U was up to 1.5 eV too narrow.", "r²SCAN+U+rVV10 can choose the wrong magnetic order, or give one to a crystal that really has none."], "caution": "The crystal's structure or ground state is in some doubt; see the notes after the results.", "structure": {"cell": {"a": 6.484, "b": 11.581, "c": 6.069, "beta": 108.86}, "sites": [["Bi", "2a", 0, 0, 0], ["Mn", "2a", 0, 0.3246, 0], ["Cl", "4c", 0.2165, 0.3208, 0.77], ["Cl", "4c", 0.2281, 0.1701, 0.2526], ["Cl", "4c", 0.2298, 0.4712, 0.256]], "relaxed_in": "r²SCAN+U+rVV10 (U = 1.7 eV on Mn)", "starting_structure": "a calculated one from the Open Quantum Materials Database"}, "values": {"filled_shells": {"Bi 6s": {"electrons_per_atom": 2.0, "centre_eV": -9.08, "lower_mark_eV": -13.1, "upper_mark_eV": -1.5}, "Bi 6p": {"electrons_per_atom": 1.8, "centre_eV": null, "lower_mark_eV": null, "upper_mark_eV": -2.3}, "Mn 3d": {"electrons_per_atom": 5.1, "centre_eV": -3.85, "lower_mark_eV": -4.7, "upper_mark_eV": -1.5}, "Cl 3p": {"electrons_per_atom": 5.4, "centre_eV": -2.17, "lower_mark_eV": -4.1, "upper_mark_eV": -0.8}}, "shares_within_0.3_eV_of_the_valence_band_top_percent": {"Cl 3p": 75, "Mn 3d": 21, "Bi 6s": 2, "the rest": 1}, "shares_within_0.3_eV_of_the_conduction_band_bottom_percent": {"Cl 3p": 59, "Mn 3d": 38, "Bi 6p": 1, "the rest": 2}, "shares_of_the_highest_filled_state_percent": {"Cl 3p": 75, "Mn 3d": 23, "Bi 6p": 1, "the rest": 1}, "shares_of_the_lowest_empty_state_percent": {"Cl 3p": 56, "Mn 3d": 39, "Bi 6p": 1, "the rest": 3}, "other_spins_edge_below_the_valence_band_top_eV": 0.33, "other_spins_edge_above_the_conduction_band_bottom_eV": 2.74, "top_and_bottom_have_opposite_spins": false}, "ground_state": {"method": "r²SCAN+U+rVV10", "program": "our DFT code", "energy_above_hull_meV_per_atom": 31, "magnetic_order": "ferromagnetic", "kind_of_order_is_decided_in_this_method": false}, "notes_on_the_results": {"notes": ["Part of Bi 6p lies far down, among the s bands, which pull its lower mark down to −14.5 eV, and can pull its centre too, which comes out at −4.95 eV, so neither is given as a value.", "The remaining notes are on the crystal's structure and ground state.", "The magnetic order is undecided, since the lowest states are too close to rank with confidence.", "The gap depends on the order: in r²SCAN+U+rVV10 and on the same k-points, another state, with opposed spins and no net moment, has a gap that is 0.11 eV wider.", "The electrons with a U may settle in several states, and this is the lowest that a search found in this cell."]}, "run_times": {"this_property": ["Our DFT code, r²SCAN+U+rVV10 single point with density of states (8 atoms, 180 k-points, 10×10×10 k-mesh for the density of states, spin-polarised): 2.2 min on 16 vCPUs (Intel Xeon)."]}}